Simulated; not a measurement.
{"formula": "La2Nb2Ge2N", "space_group": "I4/mmm", "property": "relaxed structure and formation energy", "method": {"name": "r²SCAN", "program": "dft", "known_error": "On alloys and other crystals with few anions or none in our tests, it missed measured formation enthalpies by 0.05 eV per atom and volumes by 1.5% on average. Its competing phases and elements may have used any of our builds. Put on one zero, their energies agreed within 0.13 meV per atom in nine of ten, but about one magnetic run in fifty ended in another state."}, "notes": ["A learned potential took the relaxation's first steps, and DFT finished it. No distortion of lower symmetry was looked for, except any that an order of spins or orbitals brings, so the crystal may be unstable against one.", "In our tests the cohesive energies of 22 transition metals missed by 0.4 eV per atom on average, and a compound carries its elements' errors in proportion.", "The states at the Fermi level are averaged over about 0.1 eV.", "Our list of phases has no other structure of this formula, so none was compared."], "structure": {"cell": {"a": 4.251, "c": 16.224}, "sites": [["La", "4e", 0, 0, 0.1696], ["Nb", "4c", 0, 0.5, 0], ["Ge", "4e", 0, 0, 0.3824], ["N", "2a", 0, 0, 0]], "relaxed_in": "r²SCAN", "before_relaxation": {"source": "a calculated one from the Alexandria database", "space_group": "I4/mmm", "cell": {"a": 4.287, "c": 16.1}, "sites": [["La", "4e", 0, 0, 0.167], ["Nb", "4c", 0, 0.5, 0], ["Ge", "4e", 0, 0, 0.3808], ["N", "2a", 0, 0, 0]]}}, "values": {"formation_energy_eV_per_atom": -0.96, "energy_above_hull_meV_per_atom": 29, "cohesive_energy_eV_per_atom": 5.71, "band_gap_eV": 0.0, "states_at_fermi_level_per_eV_per_atom": 0.53, "unenhanced_sommerfeld_coefficient_mJ_per_K2_per_mol_of_atoms": 1.25, "density_g_per_cm3": 7.06, "volume_Å3_per_atom": 20.94, "magnetic_order": "antiferromagnetic", "kind_of_order_is_decided_in_this_method": true, "net_moment_μB_per_formula_unit": 0.0, "dimensions_of_bonding": 3, "is_polar": false, "nearest_neighbours_Å": {"Nb–N": 2.13, "La–N": 2.75, "Nb–Ge": 2.86}, "neighbours": {"La": "1 N at 2.75 Å, 5 Ge (4 at 3.12 and 1 at 3.45 Å), 4 Nb at 3.48 Å and 4 La at 3.98 Å", "Nb": "2 N at 2.13 Å (180° apart), 4 Ge at 2.86 Å, 4 Nb at 3.01 Å and 4 La at 3.48 Å", "Ge": "4 Nb at 2.86 Å and 5 La (4 at 3.12 and 1 at 3.45 Å)", "N": "4 Nb at 2.13 Å and 2 La at 2.75 Å [NNb₄La₂ octahedron]"}, "shortest_distances_of_other_pairs_Å": {"Ge–Ge": 3.82}, "lowest_mixture_of_other_formulas": [{"formula": "LaGe", "space_group": "Cmcm", "share_of_atoms": 0.571, "formation_energy_eV_per_atom": -0.942, "structure_is_from": "the Materials Project"}, {"formula": "Nb2N", "space_group": "P-31m", "share_of_atoms": 0.429, "formation_energy_eV_per_atom": -1.052, "structure_is_from": "the Materials Project"}], "energy_above_that_mixture_meV_per_atom": 29}, "notes_on_the_results": {"notes": ["The hull is built from a list of measured and predicted phases of these elements, in the same method. Most of those were relaxed by a learned potential and then loosely by DFT, which in a few left the potential's cell as it was. Unlike the crystal, the competing phases and elements weren't searched for opposed orders of spins that no one atom holds, which could lower some of them.", "The formation energy is relative to double hcp La, bcc Nb, diamond Ge and N₂ molecules.", "Each spin is spread over several atoms or lies between them. The spin density's absolute value adds up to 1.08 μB per formula unit, and the moments within atomic spheres, without their signs, to 0.26. The state that counts as parallel spins has a net moment of 1.06 μB per formula unit. DFT often gives a metal weak moments that the real one lacks, so this one's may not be real."]}, "run_times": {"relaxation_and_ground_state": ["The learned potential PET-MAD, first guess at the structure, which DFT may not use (7 atoms): 12 s on 4 vCPUs (AMD EPYC).", "r²SCAN single point, 11 runs: from 7 s (7 atoms, 243 k-points, light settings) to 66 s (14 atoms, 128 k-points, spin-polarised, light settings) on 4 vCPUs (AMD EPYC), summing to 4.2 min.", "r²SCAN single point, 2 runs (14 atoms, spin-polarised, light settings): 10 s (128 k-points) and 22 s (144 k-points) on 16 vCPUs (AMD EPYC).", "r²SCAN relaxation, 2 runs (7 atoms, spin-polarised): 14 s (243 k-points, 6 steps) and 20 s (576 k-points, 5 steps) on 16 vCPUs (AMD EPYC).", "r²SCAN relaxation (7 atoms, 243 k-points, 6 steps): 20 s on 4 vCPUs (AMD EPYC).", "r²SCAN single point, 12 runs (spin-polarised): from 15 s (7 atoms, 100 k-points, light settings) to 4.2 min (14 atoms, 100 k-points, light settings) on 4 vCPUs (Intel Xeon), summing to 18 min.", "r²SCAN single point with band energies (14 atoms, 288 k-points, bands at 100 k-points, spin-polarised): 3.1 min on 4 vCPUs (Intel Xeon).", "Together these used 2.0 vCPU-hours."]}}